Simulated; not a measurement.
{"formula": "RbSbCl2F2", "space_group": "P2/c", "property": "relaxed structure and formation energy", "method": {"name": "r²SCAN+rVV10", "program": "dft"}, "notes": ["The values with spin–orbit coupling rest on a further run, with no atom moved. All the others leave it out.", "The hull is built from a list of measured and predicted phases of these elements, in the same method. Most of those were relaxed by a learned potential and then loosely by DFT, which in a few left the potential's cell as it was.", "The formation energy is relative to bcc Rb, rhombohedral Sb, Cl₂ molecules and F₂ molecules.", "Our list of phases has no other structure of this formula, so none was compared.", "The gap of a halide in r²SCAN+rVV10 is typically 25 to 35% too narrow, by our tests."], "caution": "Some of these results are doubtful; see the notes after them.", "values": {"formation_energy_eV_per_atom": -2.144, "energy_above_hull_meV_per_atom": 26, "cohesive_energy_eV_per_atom": 3.48, "band_gap_eV": 3.9, "gap_is_direct": false, "least_direct_gap_eV": 3.92, "density_g_per_cm3": 3.63, "volume_Å3_per_atom": 24.09, "magnetic_order": "none", "formation_energy_with_spin_orbit_eV_per_atom": -2.137, "band_gap_with_spin_orbit_eV": 3.84, "least_direct_gap_with_spin_orbit_eV": 3.86, "dimensions_of_bonding": 3, "is_polar": false, "nearest_neighbours_Å": {"Sb–F": 1.95, "Sb–Cl": 2.62, "Rb–F": 2.98}, "neighbours": {"Rb": "4 F (2 at 2.98 and 2 at 3.04 Å) and 6 Cl (2 at 3.38, 2 at 3.43 and 2 at 3.61 Å)", "Sb": "2 F at 1.95 Å (87° apart) and 4 Cl (2 at 2.62 and 2 at 3.10 Å)", "Cl": "2 Sb at 2.62 and 3.10 Å and 3 Rb (1 at 3.38, 1 at 3.43 and 1 at 3.61 Å)", "F": "1 Sb at 1.95 Å and 2 Rb at 2.98 and 3.04 Å"}, "lowest_mixture_of_other_formulas": [{"formula": "RbSbClF3", "space_group": "Pbca", "share_of_atoms": 0.667, "formation_energy_eV_per_atom": -2.485, "structure_is_from": "the Materials Project"}, {"formula": "RbSb2Cl7", "space_group": "P-1", "share_of_atoms": 0.185, "formation_energy_eV_per_atom": -1.367, "structure_is_by_analogy": true}, {"formula": "Rb2SbCl5", "space_group": "P2_1/c", "share_of_atoms": 0.148, "formation_energy_eV_per_atom": -1.751, "structure_is_by_analogy": true}], "energy_above_that_mixture_meV_per_atom": 26}, "structure": {"cell": {"a": 6.141, "b": 6.042, "c": 8.109, "beta": 106.12}, "sites": [["Rb", "2e", 0, 0.1279, 0.25], ["Sb", "2f", 0.5, 0.6255, 0.25], ["Cl", "4g", 0.2205, 0.3493, 0.9418], ["F", "4g", 0.3159, 0.1411, 0.6125]], "relaxed_in": "r²SCAN+rVV10", "before_relaxation": {"source": "a calculated one, made by putting other elements into a structure from the Materials Project or the Crystallography Open Database and relaxing it with the learned potential PET-OMat", "space_group": "P2/c", "cell": {"a": 6.097, "b": 7.211, "c": 7.862, "beta": 106.83}, "sites": [["Rb", "2e", 0, 0.0854, 0.25], ["Sb", "2f", 0.5, 0.6428, 0.25], ["Cl", "4g", 0.2546, 0.3325, 0.9764], ["F", "4g", 0.2963, 0.1601, 0.6099]]}}, "notes_on_the_results": {"notes": ["DFT reaches this structure both by itself and after a learned potential has taken the relaxation's first steps. No distortion of lower symmetry was looked for, except any that an order of spins or orbitals brings, so the crystal may be unstable against one.", "The crystal's relaxation moved far from the starting structure.", "Through its 4 Cl and 2 F, Sb shares edges with 2 Sb. That count leaves out Rb.", "The crystal's strongest bonds, judged by their lengths, formed layers before its relaxation, and now form a three-dimensional network. A bond that joins them, Rb–Cl, has shortened from 4.65 to 3.61 Å.", "No moments survive from a start with parallel spins.", "The band gap is indirect, from a point near k = (0.3, 0, 0.2) to the zone-boundary point k = (0.5, 0, 0). At their nearest, the two edges' k-points lie 0.23 Å⁻¹ apart. The least direct gap lies at the zone-boundary point k = (0.5, 0, 0). Here k is in the reciprocal axes of the conventional cell."], "on_the_method": {"known_error": "On compounds with a large volume per atom in our tests, it missed measured formation enthalpies by 0.06 eV per atom and volumes by 1.7% on average. Its competing phases and elements may have used any of our builds. Put on one zero, their energies agreed within 0.13 meV per atom in nine of ten, but about one magnetic run in fifty ended in another state."}}, "run_times": {"relaxation_and_ground_state": ["r²SCAN+rVV10 single point, 3 runs (12 atoms): from 8 s (24 k-points) to 19 s (30 k-points, spin-polarised) on 4 vCPUs (Intel Xeon), summing to 44 s.", "r²SCAN+rVV10 single point (12 atoms, 150 k-points): 9 s on 16 vCPUs (Intel Xeon).", "r²SCAN+rVV10 relaxation, 3 runs (12 atoms): from 7 s (24 k-points, 2 steps) to 11 s (30 k-points, 11 steps) on 16 vCPUs, summing to 28 s.", "r²SCAN+rVV10 single point with band energies (12 atoms, 36 k-points, bands at 101 k-points): 11 s on 16 vCPUs (Intel Xeon).", "r²SCAN+rVV10 single point with band energies (12 atoms, 36 k-points, bands at 15 k-points): 14 s on 4 vCPUs (Intel Xeon).", "r²SCAN+rVV10+SOC single point with band energies (12 atoms, 24 k-points, bands at 13 k-points): 7 s on 16 vCPUs (Intel Xeon).", "Together these used 19 vCPU-minutes."]}}